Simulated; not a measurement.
{"formula": "Ti3W", "space_group": "Fm-3m", "property": "relaxed structure and formation energy", "method": {"name": "r²SCAN", "program": "dft", "known_error": "On alloys and other crystals with few anions or none in our tests, it missed measured formation enthalpies by 0.05 eV per atom and volumes by 1.5% on average. Its competing phases and elements may have used one too. Put on one zero, their energies agreed within 0.13 meV per atom in nine of ten, but about one magnetic run in fifty ended in another state."}, "notes": ["A learned potential took the relaxation's first steps, and DFT finished it. No distortion of lower symmetry was looked for, except any that an order of spins or orbitals brings, so the crystal may be unstable against one.", "The values with spin–orbit coupling rest on a further run, with no atom moved and the spins started along c. All the others leave it out.", "The hull is built from a list of measured and predicted phases of these elements, in the same method. Most of those were relaxed by a learned potential and then loosely by DFT, which in a few left the potential's cell as it was.", "In our tests the cohesive energies of 22 transition metals missed by 0.4 eV per atom on average, and a compound carries its elements' errors in proportion.", "The states at the Fermi level are averaged over about 0.1 eV.", "A label such as Ti1 counts that element's sites, in the structure's order.", "The formation energy is relative to ω-Ti (lower in r²SCAN than its usual form) and bcc W.", "r²SCAN can give a metal moments that are too large, or that the real one lacks, and can choose the wrong order."], "caution": "Some of these results are doubtful; see the notes after them.", "values": {"formation_energy_eV_per_atom": 0.055, "energy_above_hull_meV_per_atom": 81, "cohesive_energy_eV_per_atom": 5.45, "band_gap_eV": 0.0, "states_at_fermi_level_per_eV_per_atom": 1.38, "unenhanced_sommerfeld_coefficient_mJ_per_K2_per_mol_of_atoms": 3.24, "density_g_per_cm3": 8.23, "volume_Å3_per_atom": 16.52, "magnetic_order": "ferromagnetic", "kind_of_order_is_decided_in_this_method": true, "net_moment_μB_per_formula_unit": 2.17, "formation_energy_with_spin_orbit_eV_per_atom": 0.061, "band_gap_with_spin_orbit_eV": 0.0, "states_at_fermi_level_with_spin_orbit_per_eV_per_atom": 1.36, "dimensions_of_bonding": 3, "is_polar": false, "nearest_neighbours_Å": {"Ti–Ti": 2.78, "Ti–W": 2.78}, "neighbours": {"Ti1": "8 Ti at 2.78 Å and 6 W at 3.21 Å", "Ti2": "10 Ti (4 at 2.78 and 6 at 3.21 Å) and 4 W at 2.78 Å", "W": "14 Ti (8 at 2.78 and 6 at 3.21 Å)"}, "lowest_mixture_of_other_formulas": [{"formula": "Ti", "share_of_atoms": 0.688}, {"formula": "TiW4", "space_group": "R-3m", "share_of_atoms": 0.312, "formation_energy_eV_per_atom": -0.085, "structure_is_from": "our own calculations"}], "energy_above_that_mixture_meV_per_atom": 81}, "structure": {"cell": {"a": 6.418}, "sites": [["Ti", "4a", 0, 0, 0], ["Ti", "8c", 0.25, 0.25, 0.25], ["W", "4b", 0.5, 0.5, 0.5]], "relaxed_in": "r²SCAN", "before_relaxation": {"source": "an ordered model of a disordered alloy, made by putting other elements into a structure from the Materials Project or the Crystallography Open Database and relaxing it with the learned potential PET-OMat", "space_group": "Fm-3m", "cell": {"a": 6.413}, "sites": [["Ti", "4a", 0, 0, 0], ["Ti", "8c", 0.25, 0.25, 0.25], ["W", "4b", 0.5, 0.5, 0.5]]}}, "notes_on_the_results": {"notes": ["Another structure of this formula, one from Alexandria in space group P2_1/m, lies 12 meV per atom below the crystal. That structure has a formation energy of 0.042 eV per atom and 16.8 Å³ per atom, and is listed with 8 atoms in its primitive cell. On its own mesh of k-points, that structure's gap is zero in r²SCAN."]}, "run_times": {"relaxation_and_ground_state": ["The learned potential PET-MAD, first guess at the structure, which DFT may not use (4 atoms): 12 s on 4 vCPUs (AMD EPYC).", "r²SCAN single point, 5 runs (4 atoms, spin-polarised): from 4 s (5×5×5 k-mesh) to 12 s (9×9×9 k-mesh, light settings) on 4 vCPUs (AMD EPYC), summing to 48 s.", "r²SCAN relaxation (4 atoms, 8×8×8 k-mesh, spin-polarised, 4 steps): 7 s on 4 vCPUs (AMD EPYC).", "r²SCAN relaxation, 3 runs (spin-polarised): from 8 s (4 atoms, 15×15×15 k-mesh, 4 steps) to 12 s (8 atoms, 640 k-points, 5 steps) on 16 vCPUs (AMD EPYC), summing to 31 s.", "r²SCAN single point, 9 runs: from 5 s (4 atoms, 9×9×9 k-mesh, light settings) to 19 s (8 atoms, 640 k-points, spin-polarised) on 4 vCPUs (AMD EPYC), summing to 1.8 min.", "r²SCAN single point (16 atoms, 216 k-points, spin-polarised, light settings): 12 s on 16 vCPUs (AMD EPYC).", "r²SCAN single point with band energies (4 atoms, 15×15×15 k-mesh, bands at 132 k-points, spin-polarised): 8 s on 4 vCPUs (AMD EPYC).", "r²SCAN single point with density of states (4 atoms, 13×13×13 k-mesh, spin-polarised): 7 s on 4 vCPUs (AMD EPYC).", "r²SCAN+SOC single point with density of states (4 atoms, 13×13×13 k-mesh): 55 s on 16 vCPUs (AMD EPYC).", "Together these used 39 vCPU-minutes."]}}